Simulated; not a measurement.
{"formula": "Mg4Rh2Cu", "space_group": "R-3m", "property": "electric field gradients and quadrupole couplings", "method": {"name": "r²SCAN", "program": "dft", "known_error": "In our tests on 74 crystals, 83 quadrupole couplings of various elements lay typically 10% from the measured ones, and within 25% four times in five, though small ones can be far off."}, "notes": ["The gradients are for atoms at rest. Vzz is the tensor's principal value of largest size. A coupling is the size of eQVzz/h, for the isotope's tabulated quadrupole moment Q (Stone, IAEA, INDC(NDS)-0833, 2021). A site's number counts its element's sites in the structure's order."], "caution": "Some of these results are doubtful; see the notes after them.", "structure": {"cell": {"a": 4.417, "c": 20.676}, "sites": [["Mg", "6c", 0, 0, 0.1308], ["Mg", "6c", 0, 0, 0.3874], ["Rh", "6c", 0, 0, 0.2614], ["Cu", "3a", 0, 0, 0]], "relaxed_in": "r²SCAN", "starting_structure": "a calculated one from the Alexandria database"}, "values": {"sites": {"Mg1": {"Vzz_1e21_V_per_m2": -1.1, "asymmetry": 0.0, "isotope": "25Mg", "quadrupole_coupling_size_MHz": 5.32, "highest_NQR_line_MHz": 1.59}, "Mg2": {"Vzz_1e21_V_per_m2": 1.11, "asymmetry": 0.0, "isotope": "25Mg", "quadrupole_coupling_size_MHz": 5.33, "highest_NQR_line_MHz": 1.6}, "Rh": {"Vzz_1e21_V_per_m2": null}, "Cu": {"Vzz_1e21_V_per_m2": 1.02, "asymmetry": 0.0, "Vzz_axis": "along c (towards a neighbouring Mg)", "isotope": "63Cu", "quadrupole_coupling_size_MHz": 5.4, "highest_NQR_line_MHz": 2.7}}}, "ground_state": {"method": "r²SCAN", "program": "dft", "energy_above_hull_meV_per_atom": 93, "magnetic_order": "none"}, "notes_on_the_results": {"notes": ["In 10²¹ V/m², Vzz comes out as −0.68 (asymmetry 0.00) at Rh. That isn't given as a value, since it changes much with the k-points.", "By Löwdin's projections, Cu's d orbitals hold 9.84 electrons, and dxy + dx²−y² − (dxz + dyz)/2 − dz² is 0.00, with z along the axis of Vzz. These counts move charge from anions to cations, so they compare only between sites with like neighbours, and to about 0.03 electron. A positive imbalance makes Vzz more positive, but uneven p orbitals, which aren't counted, often outweigh it.", "At Mg1 and Mg2, a coarser mesh of k-points may change the gradient by up to a quarter, or by 0.04 × 10²¹ V/m² where it is small."]}, "run_times": {"this_property": ["r²SCAN single point with electric field gradients (7 atoms, 4,000 k-points): 14 s on 16 vCPUs (AMD EPYC).", "r²SCAN single point with electric field gradients (7 atoms, 1,728 k-points): 23 s on 4 vCPUs (AMD EPYC).", "r²SCAN single point (7 atoms, 864 k-points): 21 s on 4 vCPUs (AMD EPYC).", "Together these used 6.7 vCPU-minutes."]}}